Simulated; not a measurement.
{"formula": "Ba3PtO6", "space_group": "C2/m", "property": "dielectric response", "method": {"name": "PBEsol+U (U = 2.5 eV on Pt) perturbation theory, at 0 K", "program": "dft", "known_error": "In our tests of PBEsol on magnetic insulators, nearly all with a U, the electronic permittivity was typically 17% above the measured one (17 crystals, whose mean errors ran from 5 to 40%), and the static one typically 15% off, mostly too high, and at worst by about 43% (19, many measured at room temperature), but no tested crystal had a moment on a 4d or 5d metal."}, "notes": ["HSE06, or a U, can also open a gap in a crystal that is really a metal, and an insulator's response then doesn't apply to it.", "The remaining notes are on the crystal's structure and ground state.", "The ground state's two gaps alone don't show whether spin–orbit coupling has inverted the bands.", "Without a U, r²SCAN can turn an insulating oxide or halide with moments into a metal.", "The magnetic orders were compared without spin–orbit coupling, which is strong on Pt, and can change which is lowest.", "r²SCAN can give a metal moments that are too large, or that the real one lacks, and can choose the wrong order."], "caution": "Some of these results are doubtful; see the notes after them.", "structure": {"cell": {"a": 10.468, "b": 6.074, "c": 6.35, "beta": 123.38}, "sites": [["Ba", "2a", 0, 0, 0], ["Ba", "4i", 0.2395, 0, 0.7247], ["Pt", "2d", 0, 0.5, 0.5], ["O", "4i", 0.2915, 0, 0.2058], ["O", "8j", 0.0535, 0.2724, 0.3421]], "relaxed_in": "r²SCAN", "starting_structure": "a calculated one from the Alexandria database"}, "values": {"static_permittivity": null, "electronic_permittivity": null, "ionic_permittivity": null, "refractive_index": null, "principal_refractive_indices": null, "birefringence": null, "reflectance_below_the_gap": null, "electronic_polarisability_Å3_per_formula_unit": null, "static_permittivity_tensor": null, "electronic_permittivity_tensor": null, "born_charges_e": null, "infrared_active_frequencies_cm-1": null, "permittivity_that_each_adds": null, "other_optical_frequencies_cm-1": null, "highest_polar_longitudinal_frequency_cm-1": null}, "ground_state": {"method": "r²SCAN", "program": "dft", "energy_above_hull_meV_per_atom": 61, "magnetic_order": "ferromagnetic"}, "notes_on_the_results": {"notes": ["No permittivity is given. In r²SCAN the gap is under 0.3 eV, so the crystal was relaxed again in PBEsol+U, with a U of 2.5 eV on Pt. These results are for that crystal, and the structure that is given is the one from which it began. The new cell is 2.4% smaller. In PBEsol+U the crystal has no gap, so it screens a steady field completely.", "The crystal has no gap in r²SCAN, and a separate run found one of 0.49 eV in HSE06. That gap is without spin–orbit coupling, which could narrow or close it.", "The remaining notes are on the crystal's structure and ground state.", "The crystal's relaxation began in space group P2_1/c with 20 atoms in the primitive cell, and ended within 0.03 Å of the higher symmetry of space group C2/m.", "By the formula's charges, its Pt has four 5d electrons, and in an octahedron spin–orbit coupling usually leaves such an ion with no moment (J = 0). So the real crystal may well have no moments on Pt, and no order of them. In our tests K₂OsBr₆ and Ba₂YIrO₆ kept their moments even with the coupling, though both are really non-magnetic (Warzanowski et al., doi:10.1103/PhysRevB.108.125120, 2023; and Hammerath et al., arXiv:1707.06027, 2017)."]}, "run_times": {"this_property": ["PBEsol+U single point, 8 runs (20 atoms, spin-polarised): from 14 s (18 k-points, light settings) to 46 s (36 k-points) on 4 vCPUs (Intel Xeon), summing to 3.7 min.", "PBEsol+U single point (10 atoms, 576 k-points, spin-polarised): 22 s on 16 vCPUs (Intel Xeon).", "PBEsol+U search for the lowest filling of the orbitals, 2 runs (20 atoms, 8 k-points, spin-polarised, light settings): 18 s to 1.9 min each on 4 vCPUs (Intel Xeon).", "PBEsol+U relaxation, 2 runs (20 atoms, spin-polarised): 43 s (108 k-points, 7 steps) and 85 s (280 k-points, 2 steps) on 16 vCPUs (Intel Xeon).", "PBEsol+U single point with band energies, 3 runs (10 atoms, 576 k-points, spin-polarised): from 17 s (bands at 400 k-points) to 28 s (bands at 30 k-points) on 16 vCPUs (Intel Xeon), summing to 67 s.", "Together these used 81 vCPU-minutes."]}}